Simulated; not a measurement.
{"formula": "CuGa3As2Se2", "space_group": "P-4m2", "property": "point defect", "of": {"defect": "Mg on Cu's site"}, "method": {"name": "HSE06 supercell at one k-point, with the atoms held where r²SCAN left them after a search in PBEsol, and corrected for its size", "program": "VASP 6.6.1, with our DFT code for the band gap and the permittivities, and pydefect 0.10.1 for the correction", "known_error": "Twenty donors' levels were 0.13 eV from measured ones on average, but the eight deeper than 0.1 eV were 0.3 off and the worst 1.2."}, "notes": ["Charges from +1 to −1 were calculated, in a supercell of 64 atoms whose images lie 11.2 Å apart. There, at one mean-value k-point, away from Γ, VASP relaxed nine defect structures with PBEsol, and then, with r²SCAN, the best at each charge that the defect held. A relaxation stops, often at its first step in the second functional, once it is predicted to gain under 4 meV more in the first or 8 meV in the second, and that gain is counted. One that runs out of steps may have up to 50 meV left. The size correction (after Kumagai and Oba) uses a static permittivity of 11.5 to 12.3 by axis, from our DFT code's perturbation theory with r²SCAN. That functional gives this crystal a direct gap of only 0.30 eV, so the permittivity is a rough one, from a coarse k-mesh that avoids the points of high symmetry.", "A shallow level's depth isn't the hybrid's own, since the model takes its mass and permittivity from the study in r²SCAN.", "The remaining notes are on the crystal's structure and ground state.", "r²SCAN puts Cu's and Ag's filled d levels too high, so such a compound's gap is typically 0.6 to 1.1 eV too narrow, and can close."], "caution": "Some of these results are doubtful; see the notes after them.", "structure": {"cell": {"a": 3.976, "c": 11.282}, "sites": [["Cu", "1a", 0, 0, 0], ["Ga", "1d", 0, 0, 0.5], ["Ga", "2f", 0.5, 0.5, 0.2484], ["As", "2g", 0, 0.5, 0.3737], ["Se", "2g", 0, 0.5, 0.8801]], "relaxed_in": "r²SCAN", "starting_structure": "a calculated one, made by putting other elements into a structure from the Materials Project or the Crystallography Open Database and relaxing it with the learned potential PET-OMat"}, "values": {"host_band_gap_eV": 0.97, "stable_charges": [1, 0], "transition_levels": [{"charges": "+1/0", "above_valence_band_eV": 0.97, "below_conduction_band_eV": 0.0, "kind": "shallow donor"}]}, "ground_state": {"method": "r²SCAN", "program": "our DFT code", "energy_above_hull_meV_per_atom": 9, "magnetic_order": "none"}, "notes_on_the_results": {"notes": ["VASP then ran HSE06 on two of the defect's structures and on the perfect cell, with the atoms held. Those are the states that were stable in r²SCAN or might become so, and the hybrid hasn't tested any other charge. The valence-band top is the perfect cell's highest level, moved by r²SCAN's step from its k-point to the true top, and the gap of 1.0 eV is HSE06's by our DFT code.", "As the Fermi level rises through the gap, the defect's charge goes from +1 to 0. (+1/0) is shallow: no deeper state of its electron was found, and a hydrogen-like model with a calculated band mass of 0.083 free-electron masses binds it by under 0.01 eV. No negative state was found to be stable in the gap.", "Counting from the valence-band top, the study from r²SCAN's energies, in the same gap, has (+1/0) shallow, under 0.01 eV from the conduction-band bottom by a hydrogen-like model.", "At a charge of +1, it has 4 Se at 2.53 Å, where Cu had 4 Se at 2.40 Å.", "In HSE06 some of the charge is in a band at a charge of 0, so that state is left out.", "At a charge of −1 the extra electrons spread widely from each of the search's usual starting structures that settled in PBEsol, whose conduction band lies too low. So four distorted starting structures were relaxed again at a k-point where that band lies 0.74 eV higher. The lowest structure that kept those electrons localised was relaxed in r²SCAN at the usual k-point, and kept them there too.", "These further numbers aren't settled. A state at a charge of 0 isn't counted, since some of the charge is in a band. If it is counted, then by HSE06's own states, at +1 and 0, (+1/0) lies 0.55 eV inside the conduction band. The energy of so spread an electron depends on the cell. At its one k-point, the perfect crystal's lowest empty level lies 0.81 eV above the conduction-band bottom, and the electron gains up to 0.09 eV by exchange with itself.", "With so narrow a gap in r²SCAN the bands are far from parabolic, so the band mass is rough, and so is a shallow level's depth. Only the nearest neighbours are listed, so longer bonds may be left out."]}, "run_times": {"this_property": ["Our DFT code, r²SCAN single point (8 atoms, 50 k-points): 9 s on 4 vCPUs (AMD EPYC).", "Our DFT code, HSE06 single point with band energies, 2 runs (8 atoms, 147 k-points): 71 s (bands at 2 k-points) and 2.4 min (bands at 5 k-points) on 16 vCPUs (AMD EPYC).", "Our DFT code, HSE06 single point (8 atoms, 147 k-points): 47 s on 16 vCPUs (AMD EPYC).", "Our DFT code, r²SCAN single point with band energies (8 atoms, 150 k-points, bands at 4 k-points): 14 s on 4 vCPUs (AMD EPYC).", "Our DFT code, r²SCAN DFPT permittivity and Born charges with their ground state (8 atoms, 50 k-points): 4.5 min on 4 vCPUs (AMD EPYC).", "Our DFT code, r²SCAN DFPT Γ-point phonons with their ground state (8 atoms, 50 k-points): 24 min on 4 vCPUs (AMD EPYC).", "pydefect, finite-size charge corrections, 10 runs: 2 to 3 s each on 4 vCPUs, summing to 21 s.", "Its runs, timed or not, include those on the perfect crystal, and the semilocal search for the defect's structures."]}}